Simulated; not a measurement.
{"formula": "Cd5(BO3)3Cl", "space_group": "Cm", "property": "infrared spectrum", "method": {"name": "r²SCAN, from the harmonic vibrations at Γ and the Born charges", "program": "dft", "known_error": "In our tests of r²SCAN on 200 measured infrared and Raman lines of 41 crystals, half of the frequencies were within 1.6% and nine in ten within 7%, soft ones worst, but no intensity was compared with a measurement."}, "notes": ["By symmetry, the optical modes are 27A′ + 24A″, seen in both Raman and infrared spectra.", "Only a few kinds of bond are examined in naming a mode's motion, so it may also stretch others.", "The lines are at their harmonic, transverse frequencies. Stability away from Γ wasn't calculated. Intensities are areas, averaged over directions and for a mole of the formula as it's written. A relative one has the largest as 100. Brackets give the direction of the field that is absorbed. Only the main shares of the kinetic energy are given.", "The remaining notes are on the crystal's structure and ground state.", "The gap of an oxide of Zn, Cd, In or tetravalent Sn in r²SCAN is often half the real one."], "caution": "Some of these results are doubtful; see the notes after them.", "values": {"infrared_active_lines": 51, "strongest_line_cm-1": 1210, "its_intensity_km_per_mol": 3769, "total_intensity_km_per_mol": 12293, "highest_polar_longitudinal_frequency_cm-1": 1338, "lines": [{"frequency_cm-1": 47, "symmetry": "A′ (⊥ b)", "relative_intensity": 0, "raman_active": true, "kinetic_energy": "Cd 71%, O 23%"}, {"frequency_cm-1": 54, "symmetry": "A″ (∥ b)", "relative_intensity": 1, "raman_active": true, "kinetic_energy": "Cd 59%, O 38%"}, {"frequency_cm-1": 64, "symmetry": "A″ (∥ b)", "relative_intensity": 0, "raman_active": true, "kinetic_energy": "Cd 87%"}, {"frequency_cm-1": 65, "symmetry": "A″ (∥ b)", "relative_intensity": 2, "raman_active": true, "kinetic_energy": "Cd 66%, O 30%"}, {"frequency_cm-1": 72, "symmetry": "A′ (⊥ b)", "relative_intensity": 1, "raman_active": true, "kinetic_energy": "Cd 77%"}, {"frequency_cm-1": 83, "symmetry": "A″ (∥ b)", "relative_intensity": 0, "raman_active": true, "kinetic_energy": "Cd 93%"}, {"frequency_cm-1": 85, "symmetry": "A′ (⊥ b)", "relative_intensity": 0, "raman_active": true, "kinetic_energy": "Cd 93%"}, {"frequency_cm-1": 109, "symmetry": "A′ (⊥ b)", "relative_intensity": 1, "raman_active": true, "kinetic_energy": "Cd 62%, O 25%"}, {"frequency_cm-1": 115, "symmetry": "A″ (∥ b)", "relative_intensity": 0, "raman_active": true, "kinetic_energy": "Cd 75%, O 20%"}, {"frequency_cm-1": 117, "symmetry": "A′ (⊥ b)", "relative_intensity": 2, "raman_active": true, "kinetic_energy": "Cd 71%, O 27%"}, {"frequency_cm-1": 123, "symmetry": "A″ (∥ b)", "relative_intensity": 3, "raman_active": true, "kinetic_energy": "O 63%, Cd 34%"}, {"frequency_cm-1": 132, "symmetry": "A″ (∥ b)", "relative_intensity": 0, "raman_active": true, "kinetic_energy": "Cd 59%, O 35%"}, {"frequency_cm-1": 140, "symmetry": "A′ (⊥ b)", "relative_intensity": 2, "raman_active": true, "kinetic_energy": "Cd 49%, Cl 40%"}, {"frequency_cm-1": 159, "symmetry": "A″ (∥ b)", "relative_intensity": 5, "raman_active": true, "kinetic_energy": "Cd 70%, O 24%"}, {"frequency_cm-1": 160, "symmetry": "A′ (⊥ b)", "relative_intensity": 0, "raman_active": true, "kinetic_energy": "Cd 48%, Cl 38%"}, {"frequency_cm-1": 170, "symmetry": "A′ (⊥ b)", "relative_intensity": 2, "raman_active": true, "kinetic_energy": "Cd 72%, O 25%"}, {"frequency_cm-1": 187, "symmetry": "A″ (∥ b)", "relative_intensity": 0, "raman_active": true, "kinetic_energy": "O 75%", "motion": "stretches Cd–O"}, {"frequency_cm-1": 198, "symmetry": "A′ (⊥ b)", "relative_intensity": 3, "raman_active": true, "kinetic_energy": "O 70%", "motion": "stretches Cd–O"}, {"frequency_cm-1": 211, "symmetry": "A″ (∥ b)", "relative_intensity": 11, "raman_active": true, "kinetic_energy": "O 38%, Cd 30%, Cl 28%"}, {"frequency_cm-1": 218, "symmetry": "A′ (⊥ b)", "relative_intensity": 8, "raman_active": true, "kinetic_energy": "O 70%, Cd 16%", "motion": "stretches Cd–O"}, {"frequency_cm-1": 226, "symmetry": "A′ (⊥ b)", "relative_intensity": 12, "raman_active": true, "kinetic_energy": "O 59%, Cd 16%", "motion": "stretches Cd–O"}, {"frequency_cm-1": 242, "symmetry": "A′ (⊥ b)", "relative_intensity": 3, "raman_active": true, "kinetic_energy": "O 46%, Cl 29%, Cd 19%"}, {"frequency_cm-1": 245, "symmetry": "A″ (∥ b)", "relative_intensity": 0, "raman_active": true, "kinetic_energy": "O 87%", "motion": "turns BO₃ groups"}, {"frequency_cm-1": 251, "symmetry": "A″ (∥ b)", "relative_intensity": 1, "raman_active": true, "kinetic_energy": "O 51%, Cl 38%"}, {"frequency_cm-1": 254, "symmetry": "A′ (⊥ b)", "relative_intensity": 9, "raman_active": true, "kinetic_energy": "O 83%", "motion": "stretches Cd–O"}, {"frequency_cm-1": 277, "symmetry": "A″ (∥ b)", "relative_intensity": 0, "raman_active": true, "kinetic_energy": "O 75%", "motion": "shifts BO₃ groups"}, {"frequency_cm-1": 280, "symmetry": "A″ (∥ b)", "relative_intensity": 2, "raman_active": true, "kinetic_energy": "O 83%", "motion": "shifts BO₃ groups"}, {"frequency_cm-1": 281, "symmetry": "A′ (⊥ b)", "relative_intensity": 5, "raman_active": true, "kinetic_energy": "O 75%, B 16%", "motion": "shifts BO₃ groups"}, {"frequency_cm-1": 292, "symmetry": "A″ (∥ b)", "relative_intensity": 0, "raman_active": true, "kinetic_energy": "O 91%", "motion": "turns BO₃ groups"}, {"frequency_cm-1": 296, "symmetry": "A′ (⊥ b)", "relative_intensity": 1, "raman_active": true, "kinetic_energy": "O 56%, Cl 31%", "motion": "stretches Cd–O"}, {"frequency_cm-1": 352, "symmetry": "A″ (∥ b)", "relative_intensity": 2, "raman_active": true, "kinetic_energy": "O 83%", "motion": "stretches Cd–O"}, {"frequency_cm-1": 353, "symmetry": "A′ (⊥ b)", "relative_intensity": 3, "raman_active": true, "kinetic_energy": "O 91%", "motion": "turns BO₃ groups"}, {"frequency_cm-1": 367, "symmetry": "A′ (⊥ b)", "relative_intensity": 2, "raman_active": true, "kinetic_energy": "O 77%", "motion": "turns BO₃ groups"}, {"frequency_cm-1": 561, "symmetry": "A″ (∥ b)", "relative_intensity": 0, "raman_active": true, "kinetic_energy": "O 89%", "motion": "bends BO₃ groups"}, {"frequency_cm-1": 562, "symmetry": "A′ (⊥ b)", "relative_intensity": 0, "raman_active": true, "kinetic_energy": "O 91%", "motion": "bends BO₃ groups"}, {"frequency_cm-1": 584, "symmetry": "A″ (∥ b)", "relative_intensity": 0, "raman_active": true, "kinetic_energy": "O 88%", "motion": "bends BO₃ groups"}, {"frequency_cm-1": 590, "symmetry": "A′ (⊥ b)", "relative_intensity": 0, "raman_active": true, "kinetic_energy": "O 90%", "motion": "bends BO₃ groups"}, {"frequency_cm-1": 605, "symmetry": "A′ (⊥ b)", "relative_intensity": 1, "raman_active": true, "kinetic_energy": "O 89%", "motion": "bends BO₃ groups"}, {"frequency_cm-1": 609, "symmetry": "A″ (∥ b)", "relative_intensity": 0, "raman_active": true, "kinetic_energy": "O 91%", "motion": "bends BO₃ groups"}, {"frequency_cm-1": 716, "symmetry": "A′ (⊥ b)", "relative_intensity": 7, "raman_active": true, "kinetic_energy": "B 78%, O 22%", "motion": "bends BO₃ groups"}, {"frequency_cm-1": 717, "symmetry": "A″ (∥ b)", "relative_intensity": 1, "raman_active": true, "kinetic_energy": "B 77%, O 23%", "motion": "bends BO₃ groups"}, {"frequency_cm-1": 729, "symmetry": "A′ (⊥ b)", "relative_intensity": 4, "raman_active": true, "kinetic_energy": "B 76%, O 24%", "motion": "bends BO₃ groups"}, {"frequency_cm-1": 921, "symmetry": "A″ (∥ b)", "relative_intensity": 0, "raman_active": true, "kinetic_energy": "O 99%", "motion": "stretches B–O symmetrically"}, {"frequency_cm-1": 922, "symmetry": "A′ (⊥ b)", "relative_intensity": 0, "raman_active": true, "kinetic_energy": "O 99%", "motion": "stretches B–O symmetrically"}, {"frequency_cm-1": 946, "symmetry": "A′ (⊥ b)", "relative_intensity": 0, "raman_active": true, "kinetic_energy": "O 100%", "motion": "stretches B–O symmetrically"}, {"frequency_cm-1": 1186, "symmetry": "A′ (⊥ b)", "relative_intensity": 30, "raman_active": true, "kinetic_energy": "B 74%, O 26%", "motion": "stretches B–O antisymmetrically"}, {"frequency_cm-1": 1210, "symmetry": "A′ (⊥ b)", "relative_intensity": 100, "raman_active": true, "kinetic_energy": "B 74%, O 26%", "motion": "stretches B–O antisymmetrically"}, {"frequency_cm-1": 1213, "symmetry": "A″ (∥ b)", "relative_intensity": 89, "raman_active": true, "kinetic_energy": "B 74%, O 26%", "motion": "stretches B–O antisymmetrically"}, {"frequency_cm-1": 1254, "symmetry": "A″ (∥ b)", "relative_intensity": 3, "raman_active": true, "kinetic_energy": "B 75%, O 25%", "motion": "stretches B–O antisymmetrically"}, {"frequency_cm-1": 1275, "symmetry": "A′ (⊥ b)", "relative_intensity": 0, "raman_active": true, "kinetic_energy": "B 71%, O 29%", "motion": "stretches B–O antisymmetrically"}, {"frequency_cm-1": 1329, "symmetry": "A″ (∥ b)", "relative_intensity": 3, "raman_active": true, "kinetic_energy": "B 71%, O 29%", "motion": "stretches B–O antisymmetrically"}]}, "structure": {"cell": {"a": 8.208, "b": 16.065, "c": 3.487, "beta": 99.17}, "sites": [["Cd", "2a", 0, 0, 0], ["Cd", "4b", 0.0722, 0.3716, 0.2532], ["Cd", "4b", 0.1982, 0.1755, 0.6018], ["B", "2a", 0.332, 0, 0.6603], ["B", "4b", 0.3796, 0.3012, 0.0217], ["O", "2a", 0.1619, 0, 0.564], ["O", "4b", 0.0181, 0.1479, 0.0365], ["O", "4b", 0.2271, 0.3202, 0.8112], ["O", "4b", 0.3892, 0.2278, 0.2287], ["O", "4b", 0.4101, 0.076, 0.7047], ["Cl", "2a", 0.7615, 0, 0.3975]], "relaxed_in": "r²SCAN", "starting_structure": "a measured one from the Crystallography Open Database"}, "ground_state": {"method": "r²SCAN", "program": "dft", "energy_above_hull_meV_per_atom": 4, "magnetic_order": "none"}, "notes_on_the_results": {"notes": ["The second strongest line, at 1213 cm⁻¹, is 89% as strong as the strongest, so a small error could make them change places.", "The Born charges, as means over directions and each element's atoms, are 2.45 for Cd, 2.09 for B, −1.93 for O and −1.18 for Cl. A line's dipole needn't follow from the mean Born charges, since their principal values run from 0.27 to 3.17 for B and from −2.87 to −1.34 for O."]}, "run_times": {"this_property": ["r²SCAN DFPT Γ-point phonons, permittivity and Born charges with their ground state (18 atoms, 81 k-points, further k-points of its own for the field's response): 64 s on 16 vCPUs (AMD EPYC)."]}}